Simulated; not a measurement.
{"formula": "InCrTeO6", "space_group": "P-31c", "property": "band gap", "method": {"name": "HSE06, without phonons or spin–orbit coupling, but for the values that name the coupling", "program": "dft", "known_error": "In our tests on 44 magnetic insulators of 3d metals, HSE06 missed the measured gap, mostly an edge of absorption, by 0.7 eV on average, and was usually too wide."}, "notes": ["Whether the gap is direct is judged in the zone of the magnetic cell, which is twice as large as the crystal's primitive cell and folds its bands.", "Excitations within a partly filled d shell can absorb light far below this gap.", "That is with the moments along c, and is only an estimate, since a magnet's band edges may be other states in the two methods.", "The remaining notes are on the crystal's structure and ground state.", "r²SCAN+U can choose the wrong magnetic order, or give one to a crystal that really has none."], "structure": {"cell": {"a": 5.097, "c": 9.161}, "sites": [["In", "2b", 0, 0, 0], ["Cr", "2c", "1/3", "2/3", 0.25], ["Te", "2d", "2/3", "1/3", 0.25], ["O", "12i", 0.0077, 0.3594, 0.6351]], "relaxed_in": "r²SCAN+U (U = 1 eV on Cr)", "starting_structure": "a calculated one from the Open Quantum Materials Database"}, "values": {"band_gap_eV": 2.96, "gap_type": "indirect", "least_direct_gap_eV": 3.17, "band_gap_with_spin_orbit_eV": 2.97, "sizes_of_the_largest_moments_within_atomic_spheres_μB": {"Cr": 2.44}}, "ground_state": {"method": "r²SCAN+U", "program": "dft", "energy_above_hull_meV_per_atom": 13, "band_gap_eV": 1.77, "band_gap_with_spin_orbit_eV": 1.77, "magnetic_order": "antiferromagnetic"}, "notes_on_the_results": {"notes": ["The gap with spin–orbit coupling is HSE06's, plus the 0.01 eV that the coupling adds to the gap in r²SCAN+U on this structure."]}, "run_times": {"this_property": ["HSE06 single point with band energies (36 atoms, 16 k-points, bands at 5 k-points, spin-polarised): 95 s on 16 vCPUs (AMD EPYC)."]}}